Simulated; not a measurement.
{"formula": "YCuS2", "space_group": "P2/m", "property": "lattice thermal conductivity", "of": {"temperature_K": 300}, "method": {"name": "the phonons' Boltzmann equation with three-phonon, four-phonon and isotope scattering, and wave-like tunnelling between branches, on forces from r²SCAN", "program": "The DFT code, phono3py 4.13 and FourPhonon 1.3, with our own scripts for the force constants", "known_error": "In our test of r²SCAN near 300 K on 44 crystals that are bonded in three dimensions, it lay typically 13% above single crystals' measured values and 50% above polycrystals', and one in ten was off by a factor of 2."}, "notes": ["The crystal is taken as perfectly ordered, and any mixing of its elements on one kind of site, as in a solid solution, would usually lower the conductivity, and greatly if their masses differ widely.", "The conductivity is a mean over directions, for the perfect lattice as it is at 0 K, whether or not that survives to this temperature.", "The force constants were fitted to the forces in 178 randomly displaced supercells, with Born charges found by perturbation theory with r²SCAN.", "The strongest bonds set the cubic forces' share, which says little of a loosely held atom.", "The carriers' medians are weighted by the heat that each mode carries, and that of the free path needn't be the product of the other two. These medians follow whichever modes still carry the heat, so more scattering can raise them.", "Branches are counted from the lowest at each wavevector.", "The phonons' mesh has 1,215 wavevectors, and a listed mode's share of the heat is that of all its equivalent wavevectors together. The modes nearest Γ also stand for the longer waves that the mesh misses, so their shares, and those of the lowest frequencies, depend on the mesh. The four-phonon rates are sampled at random, so the lifetime and share of a mode that is scattered mostly that way can be far off.", "Tunnelling between branches is in the conductivity, and is left out of the shares of the heat and of the medians.", "An element's sites are numbered in the order in which the structure lists them.", "Wavevectors q are in the reciprocal axes of the conventional cell.", "The remaining notes are on the crystal's structure and ground state.", "r²SCAN puts Cu's and Ag's filled d levels too high, so such a compound's gap is typically 0.6 to 1.1 eV too narrow, and can close."], "caution": "The crystal's structure or ground state is in some doubt; see the notes after the results.", "values": {"conductivity_W_per_m_K": 2.4, "conductivity_by_axis_W_per_m_K": {"a": 2.2, "b": 3.1, "c": 2.0}, "principal_conductivities_W_per_m_K": [1.8, 2.4, 3.1], "isotopically_pure_conductivity_W_per_m_K": 2.5, "conductivity_in_100_nm_grains_W_per_m_K": 1.6, "conductivity_by_axis_within_one_100_nm_grain_W_per_m_K": {"a": 1.3, "b": 2.2, "c": 1.4}, "frequency_below_which_heat_is_carried_in_100_nm_grains_cm-1": {"50%": 53, "90%": 148}, "percent_of_heat_by_the_lowest_three_branches_in_100_nm_grains": 73, "lattice_thermal_diffusivity_mm2_per_s": 1.3, "isochoric_heat_capacity_MJ_per_m3_K": 1.87, "heat_carriers": {"median_free_path_nm": 37, "median_speed_km_per_s": 2.6, "median_lifetime_ps": 11, "percent_of_heat_capacity_that_carries_half_the_heat": 0.44}, "frequency_below_which_heat_is_carried_cm-1": {"50%": 42, "90%": 127}, "percent_of_heat_by_frequency_cm-1": {"0 to 20": 16, "20 to 40": 30, "40 to 60": 25, "60 to 80": 11, "80 to 100": 3, "100 to 120": 3, "120 to 140": 4, "140 to 160": 2, "160 to 180": 1, "over 180": 4}, "percent_of_heat_by_branch": {"1": 27, "2": 33, "3": 22, "4": 1, "5": 1, "6": 1, "7 to 24": 14}, "modes_that_carry_the_most_heat": [{"branch": 2, "at": "q = (1/9, 0, 0)", "equivalent_wavevectors": 2, "frequency_cm-1": 14, "speed_km_per_s": 2.4, "lifetime_ps": 200, "percent_of_heat": 4.3}, {"branch": 3, "at": "q = (1/9, 0, 0)", "equivalent_wavevectors": 2, "frequency_cm-1": 34, "speed_km_per_s": 5.5, "lifetime_ps": 38, "percent_of_heat": 4.3}, {"branch": 1, "at": "q = (0, 1/15, 0)", "equivalent_wavevectors": 2, "frequency_cm-1": 13, "speed_km_per_s": 2.3, "lifetime_ps": 200, "percent_of_heat": 3.6}, {"branch": 3, "at": "q = (1/9, 1/15, 0)", "equivalent_wavevectors": 4, "frequency_cm-1": 43, "speed_km_per_s": 4.9, "lifetime_ps": 18, "percent_of_heat": 2.6}, {"branch": 3, "at": "q = (0, 1/15, 0)", "equivalent_wavevectors": 2, "frequency_cm-1": 33, "speed_km_per_s": 5.6, "lifetime_ps": 24, "percent_of_heat": 2.6}, {"branch": 2, "at": "q = (1/9, 1/15, 0)", "equivalent_wavevectors": 4, "frequency_cm-1": 27, "speed_km_per_s": 3.1, "lifetime_ps": 37, "percent_of_heat": 2.1}, {"branch": 2, "at": "q = (0, 0, 1/9)", "equivalent_wavevectors": 2, "frequency_cm-1": 18, "speed_km_per_s": 3.2, "lifetime_ps": 61, "percent_of_heat": 2.0}, {"branch": 3, "at": "q = (0, 0, 1/9)", "equivalent_wavevectors": 2, "frequency_cm-1": 28, "speed_km_per_s": 5.0, "lifetime_ps": 22, "percent_of_heat": 1.8}], "heat_capacity_weighted_anharmonic_linewidth_percent_of_frequency": 3.9, "cubic_forces_at_classical_thermal_displacements_percent_of_harmonic": 20, "four_phonon_percent_of_heat_carrying_phonons_scattering": 18, "tunnelling_percent_of_conductivity": 7}, "structure": {"cell": {"a": 6.16, "b": 3.905, "c": 6.794, "beta": 90.45}, "sites": [["Y", "1a", 0, 0, 0], ["Y", "1f", 0, 0.5, 0.5], ["Cu", "2m", 0.3752, 0, 0.327], ["S", "2m", 0.2502, 0, 0.6645], ["S", "2n", 0.2521, 0.5, 0.1719]], "relaxed_in": "r²SCAN", "starting_structure": "a calculated one from the Alexandria database"}, "ground_state": {"method": "r²SCAN", "program": "dft", "energy_above_hull_meV_per_atom": 7, "magnetic_order": "none"}, "notes_on_the_results": {"notes": ["The direction of the lowest principal value lies 38° from c.", "The conductivity would be 26% higher without four-phonon scattering, and 1% lower in the relaxation-time approximation.", "Our own correction for the longest sound waves, which phono3py's mesh samples poorly, gives 15% of the conductivity.", "The grains' walls are taken to scatter every phonon. The conductivity in grains includes 0.18 W/(m K) of tunnelling, which was calculated again with the walls' scattering added to the modes' widths. The values by axis within one grain include tunnelling.", "Tunnelling isn't calculated again for the mean values without four-phonon scattering and with one isotope of each element, but is held at 0.18 W/(m K).", "By the fitted force constants, the lowest optical mode at Γ is 85 cm⁻¹, moving the atoms mostly along b, with 92% of its kinetic energy on Cu; and the lowest mode of the waves that double the cell, at q = (1/2, 0, 0), is 40 cm⁻¹, moving the atoms mostly along c, with 42% of its kinetic energy on Y (21% on Y1 and 21% on Y2), 32% on Cu and 26% on S (15% on S2 and 12% on S1). A mode can be low because its atoms are heavy, so these shares needn't show which atom is held most loosely.", "A separate calculation of its harmonic spectrum, by frozen waves, found no imaginary mode at its own wavevectors.", "The remaining notes are on the crystal's structure and ground state.", "The crystal lies 7 meV per atom above another structure of this formula, one from the Materials Project in space group Pnma."]}, "run_times": {"this_property": ["Drawing of randomly displaced supercells: 2 s on 4 vCPUs (Intel Xeon).", "r²SCAN single point, 100 runs: from 17 s (24 atoms, 15 k-points) to 43 s (32 atoms, 12 k-points) on 4 vCPUs (Intel Xeon), summing to 44 min.", "r²SCAN single point, 82 runs: from 8 s (32 atoms, 15 k-points) to 26 s (40 atoms, 3×3×3 k-mesh) on 16 vCPUs (Intel Xeon), summing to 20 min.", "r²SCAN DFPT permittivity and Born charges with their ground state (8 atoms, 90 k-points, further k-points of its own for the field's response): 34 s on 16 vCPUs (Intel Xeon).", "phono3py and FourPhonon, phonon Boltzmann transport with three-phonon scattering and randomly sampled four-phonon processes, after a fit of force constants to given forces (8 atoms, 1,215 three-phonon q-points): 4.2 min on 16 vCPUs (AMD EPYC).", "Together these used 9.4 vCPU-hours."]}}